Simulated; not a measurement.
{"formula": "ScRh2Si", "space_group": "I4/mmm", "property": "relaxed structure and formation energy", "method": {"name": "r²SCAN", "program": "dft", "known_error": "On alloys and other crystals with few anions or none in our tests, it missed measured formation enthalpies by 0.05 eV per atom and volumes by 1.5% on average. Its competing phases and elements may have used any of our builds. Put on one zero, their energies agreed within 0.13 meV per atom in nine of ten, but about one magnetic run in fifty ended in another state."}, "notes": ["The hull is built from a list of measured and predicted phases of these elements, in the same method. Most of those were relaxed by a learned potential and then loosely by DFT, which in a few left the potential's cell as it was.", "In our tests the cohesive energies of 22 transition metals missed by 0.4 eV per atom on average, and a compound carries its elements' errors in proportion.", "The states at the Fermi level are averaged over about 0.1 eV.", "The formation energy is relative to hcp Sc (ferromagnetic in r²SCAN, unlike the real metal; the moments lower that metal by about 40 meV per Sc atom), fcc Rh and diamond Si."], "structure": {"cell": {"a": 4.148, "c": 6.659}, "sites": [["Sc", "2a", 0, 0, 0], ["Rh", "4d", 0, 0.5, 0.25], ["Si", "2b", 0, 0, 0.5]], "relaxed_in": "r²SCAN", "before_relaxation": {"source": "a calculated one from the Alexandria database", "space_group": "I4/mmm", "cell": {"a": 4.185, "c": 6.68}, "sites": [["Sc", "2a", 0, 0, 0], ["Rh", "4d", 0, 0.5, 0.25], ["Si", "2b", 0, 0, 0.5]]}}, "values": {"formation_energy_eV_per_atom": -1.004, "energy_above_hull_meV_per_atom": 69, "cohesive_energy_eV_per_atom": 5.9, "band_gap_eV": 0.0, "states_at_fermi_level_per_eV_per_atom": 0.27, "unenhanced_sommerfeld_coefficient_mJ_per_K2_per_mol_of_atoms": 0.63, "density_g_per_cm3": 8.08, "volume_Å3_per_atom": 14.32, "magnetic_order": "none", "dimensions_of_bonding": 3, "is_polar": false, "nearest_neighbours_Å": {"Rh–Si": 2.66, "Sc–Rh": 2.66}, "neighbours": {"Sc": "8 Rh at 2.66 Å and 4 Si at 2.93 Å", "Rh": "4 Sc at 2.66 Å, 4 Si at 2.66 Å and 4 Rh at 2.93 Å", "Si": "8 Rh at 2.66 Å and 4 Sc at 2.93 Å"}, "lowest_mixture_of_other_formulas": [{"formula": "ScRh4Si2", "space_group": "Pnma", "share_of_atoms": 0.583, "formation_energy_eV_per_atom": -1.029, "structure_is_from": "OQMD"}, {"formula": "ScRhSi", "space_group": "Pnma", "share_of_atoms": 0.25, "formation_energy_eV_per_atom": -1.174, "structure_is_from": "the Materials Project"}, {"formula": "ScRh", "space_group": "Pm-3m", "share_of_atoms": 0.167, "formation_energy_eV_per_atom": -1.075, "structure_is_from": "the Materials Project"}], "energy_above_that_mixture_meV_per_atom": 69}, "notes_on_the_results": {"notes": ["DFT reaches this structure both by itself and after a learned potential has taken the relaxation's first steps. No distortion of lower symmetry was looked for, except any that an order of spins or orbitals brings, so the crystal may be unstable against one.", "Another structure of this formula, one from OQMD in space group Cmcm, lies 27 meV per atom below the crystal. That structure has a formation energy of −1.030 eV per atom and 14.9 Å³ per atom, and is listed with 8 atoms in its primitive cell. On its own mesh of k-points, that structure's gap is zero in r²SCAN.", "No lower state came from starting with parallel spins. The first, coarse run had moments, which died in the relaxation."]}, "run_times": {"relaxation_and_ground_state": ["The learned potential PET-MAD, first guess at the structure, which DFT may not use (4 atoms): 11 s on 4 vCPUs (AMD EPYC).", "r²SCAN single point, 5 runs (4 atoms): from 6 s (144 k-points, spin-polarised) to 13 s (600 k-points, spin-polarised, light settings) on 4 vCPUs (Intel Xeon), summing to 50 s.", "r²SCAN relaxation, 3 runs (4 atoms): from 14 s (245 k-points, 5 steps) to 18 s (9×9×9 k-mesh, spin-polarised, 8 steps) on 4 vCPUs (Intel Xeon), summing to 48 s.", "r²SCAN relaxation (4 atoms, 3,888 k-points, 5 steps): 10 s on 16 vCPUs (Intel Xeon).", "r²SCAN single point with band energies (4 atoms, 800 k-points, bands at 336 k-points): 20 s on 4 vCPUs (Intel Xeon).", "Together these used 11 vCPU-minutes."]}}